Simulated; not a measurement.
{"formula": "Bi2Mo3O12", "space_group": "C2/c", "property": "electronic permittivity and Born charges", "method": {"name": "HSE06 perturbation theory, with the ions held, on the structure from r²SCAN", "program": "dft", "known_error": "In our tests of HSE06 on 19 crystals without moments, the electronic permittivity was typically 2% from the measured one, and at worst 35% too low."}, "notes": ["The indices and the reflectance, at normal incidence, hold well below the gap and above the vibrations, and the polarisability is by Clausius and Mossotti's relation. A single permittivity is a mean over directions, and the single index and the reflectance follow from the mean electronic permittivity. The principal indices are listed lowest first, and the birefringence is their spread.", "Tensors have x along a and y in the plane of a and b, and a Born tensor is that of the atom at its site's listed position, with a row for each direction of the field. An element's sites are numbered in the structure's order.", "The structure's stability wasn't tested in HSE06.", "The values leave out spin–orbit coupling.", "The remaining notes are on the crystal's structure and ground state.", "With spin–orbit coupling a gap in r²SCAN is usually too narrow, so it needn't be nearer the real one than the gap without."], "caution": "The crystal's structure or ground state is in some doubt; see the notes after the results.", "values": {"electronic_permittivity": 4.69, "refractive_index": 2.17, "principal_refractive_indices": [2.103, 2.174, 2.221], "birefringence": 0.118, "reflectance_below_the_gap": 0.136, "electronic_polarisability_Å3_per_formula_unit": 32.3, "electronic_permittivity_tensor": [[4.91, 0, 0.06], [0, 4.42, 0], [0.06, 0, 4.74]], "born_charges_e": [{"site": "Bi", "mean": 5.65, "tensor": [[5.79, 0.43, -0.35], [0.18, 5.29, -0.2], [0.13, -0.02, 5.87]]}, {"site": "Mo1", "mean": 5.09, "tensor": [[4.43, 0, 0.7], [0, 5.07, 0], [-0.35, 0, 5.77]]}, {"site": "Mo2", "mean": 5.53, "tensor": [[6.57, -0.03, 0.32], [0.18, 4.86, 0.01], [0.19, -1.0, 5.15]]}, {"site": "O1", "mean": -2.46, "tensor": [[-4.52, -0.61, 0.41], [-0.64, -1.8, -0.62], [-0.23, -0.85, -1.06]]}, {"site": "O2", "mean": -1.76, "tensor": [[-1.01, -0.57, -0.47], [-0.7, -2.75, -1.44], [-0.37, -1.19, -1.53]]}, {"site": "O3", "mean": -2.46, "tensor": [[-1.16, -0.73, -0.47], [-0.68, -2.35, -1.0], [-0.49, -1.01, -3.88]]}, {"site": "O4", "mean": -2.81, "tensor": [[-4.86, -0.8, 0], [-0.81, -2.2, 0.6], [0.18, 0.68, -1.36]]}, {"site": "O5", "mean": -2.04, "tensor": [[-2.17, 1.58, 0.52], [1.5, -2.43, -0.73], [0.82, -1.01, -1.53]]}, {"site": "O6", "mean": -2.18, "tensor": [[-0.85, -0.12, -0.3], [-0.12, -1.16, 0.57], [-0.05, 0.79, -4.54]]}]}, "structure": {"cell": {"a": 7.685, "b": 11.733, "c": 11.493, "beta": 108.81}, "sites": [["Bi", "8f", 0.1665, 0.1153, 0.093], ["Mo", "4e", 0, 0.8757, 0.25], ["Mo", "8f", 0.1449, 0.393, 0.5524], ["O", "8f", 0.0579, 0.4614, 0.9211], ["O", "8f", 0.0573, 0.2902, 0.4428], ["O", "8f", 0.1166, 0.2038, 0.8848], ["O", "8f", 0.1375, 0.0455, 0.4619], ["O", "8f", 0.1709, 0.0386, 0.7218], ["O", "8f", 0.2305, 0.3208, 0.6929]], "relaxed_in": "r²SCAN", "starting_structure": "a guess, made by putting other elements into another crystal's structure, and relaxing or resizing it with learned potentials"}, "ground_state": {"method": "r²SCAN", "program": "dft", "energy_above_hull_meV_per_atom": 0, "magnetic_order": "none"}, "notes_on_the_results": {"notes": ["The remaining notes are on the crystal's structure and ground state.", "The ground state's band edges weren't searched for again with spin–orbit coupling, so its gap with that may be too wide.", "Without spin–orbit coupling, a wide gap in r²SCAN of an oxide of Bi is typically within about 10% of the measured edge of absorption."]}, "run_times": {"this_property": ["HSE06 single point (34 atoms, 12 k-points): 74 s on 16 vCPUs (Intel Xeon).", "HSE06 DFPT permittivity and Born charges with their ground state (34 atoms, 12 k-points, further k-points of its own for the field's response): 3.5 min on 32 vCPUs (Intel Xeon).", "Together these used 2.2 vCPU-hours."]}}